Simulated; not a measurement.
{"formula": "AlN", "space_group": "Fm-3m", "property": "point defect", "of": {"defect": "Si on Al's site"}, "method": {"name": "r²SCAN supercell at one k-point, searched from several starting structures in PBEsol, corrected for its size, and set against HSE06's band edges", "program": "VASP 6.6.1, with our DFT code for the band edges and the permittivity, and pydefect 0.10.1 for the correction", "known_error": "Twenty donors' levels were 0.15 eV from measured ones on average, but the seven deeper than 0.1 eV were 0.4 off and the worst 1.4; formation energies were 0.5 eV off for Schottky and Frenkel pairs, nearly all in halides, and a like calculation of neutral oxygen vacancies was 0.8 eV off."}, "notes": ["Charges from +1 to −1 were calculated, in a supercell of 78 atoms whose images lie 9.5 Å apart. There, at one mean-value k-point, away from Γ, VASP relaxed ten defect structures with PBEsol, and then, with r²SCAN, the best at each charge that the defect held. A relaxation stops, often at its first step in the second functional, once it is predicted to gain under 4 meV more in the first or 8 meV in the second, and that gain is counted. One that runs out of steps may have up to 50 meV left. The size correction (after Kumagai and Oba) uses a static permittivity of 17.9.", "Aligned by the mean electrostatic potential, HSE06's valence-band top lies 0.67 eV below r²SCAN's, and its conduction-band bottom 0.14 eV below r²SCAN's, whose gap is 5.53 eV with the supercell's settings. Unless it is said below, a deep level stays put while those edges move, so its depth changes by that edge's shift.", "The remaining notes are on the crystal's structure and ground state.", "A real form can lie above another if it is made at high pressure or temperature. DFT can also misrank two forms, as r²SCAN puts rutile above anatase, and hcp Co above bcc.", "The gap in r²SCAN is typically 20 to 30% too narrow, by our tests."], "caution": "Some of these results are doubtful; see the notes after them.", "structure": {"cell": {"a": 4.038}, "sites": [["Al", "4a", 0, 0, 0], ["N", "4b", 0.5, 0.5, 0.5]], "relaxed_in": "r²SCAN", "starting_structure": "a calculated one from the Materials Project"}, "values": {"host_band_gap_eV": 6.06, "stable_charges": null, "transition_levels": [{"charges": "+1/0", "above_valence_band_eV": null, "below_conduction_band_eV": null}, {"charges": "0/-1", "above_valence_band_eV": null, "below_conduction_band_eV": null}], "formation_energy_with_fermi_level_at_valence_band_top_eV": {"+1": -1.02, "0": null, "-1": 9.7}, "formation_energy_with_fermi_level_in_mid_gap_eV": 2.01, "growth_for_these_energies": {"favours_the_defect": "most", "chemical_potentials_from_elements_at_0_K_eV": {"Si": 0.0, "Al": -0.68}, "in_equilibrium_with": ["elemental Si", "solid Si₃N₄ from the Materials Project"]}, "unpaired_electrons": {"+1": 0, "0": 1, "-1": 0}}, "ground_state": {"method": "r²SCAN", "program": "our DFT code", "energy_above_hull_meV_per_atom": 169, "magnetic_order": "none"}, "notes_on_the_results": {"notes": ["The charges' crossing (+1/−1) lies 5.36 eV above the valence-band top.", "At a charge of +1, it has 6 N at 1.94 Å, where Al had 6 N at 2.02 Å. At a charge of −1, it has 6 N at 2.11 to 2.20 Å, where Al had 6 N at 2.02 Å. At a charge of 0 the defect has the localised electron. 42% of its orbital is on one Si. The Si's 6 bonds to N, of 1.94 Å, lengthen by between 0.07 and 0.15 Å.", "The following capture's numbers are only for information, and aren't settled, since the energy of one of its two charges isn't. At a charge of 0 the defect can capture a hole from the valence-band top, which frees 4.78 eV. The atoms then move, by 1.1 amu^½ Å in mass-weighted distance, and give 1.20 eV to phonons, so the emission peaks at 3.58 eV. Of that relaxation, 0.35 eV is the correction for the cell's size, mostly for the ions' polarisation beyond it. The motion and its forces are only those within the cell. By the forces that set off that motion, the phonons' mean energy is 86 meV, and so the Huang–Rhys factor is 14. That makes the band 0.76 eV wide at half its height in the cold, and 0.78 eV at 300 K. The two states' parabolas cross 2.7 eV up, which is the classical barrier to capture without light. Any error in HSE06's gap passes into these energies.", "At a charge of 0 the electron is loosely trapped. In our tests such ones came out up to 1.1 eV deeper than in HSE06, so that charge's energy and levels aren't settled.", "These numbers aren't settled, and are only for information. The charges that came out stable are +1, 0 and −1. With the Fermi level at the valence-band top, the formation energy came out at 3.75 eV at a charge of 0. A localised carrier's energy is from an orbital of the distorted cell without it, and moves with its band edge from r²SCAN to HSE06. Counted from the valence-band top, the runs put the level (+1/0) at 4.78 eV and the level (0/−1) at 5.94 eV.", "N₂ is taken as no richer than at 1000 K and 1 bar, and all else is at 0 K. With the Fermi level less than 1.02 eV above the valence-band top its energy is below zero, so it would form until it had pushed the Fermi level back.", "Only the nearest neighbours are listed, so longer bonds may be left out. HSE06 often makes so wide a gap too narrow, by a few tenths of an eV or, in the widest, by over 2 eV, so levels may lie further from one edge or both than is given, and one just inside the true gap may be missed. The edges' error also passes into the formation energies of charged states, and of those with a shallow or localised carrier.", "The remaining notes are on the crystal's structure and ground state.", "The crystal lies 169 meV per atom above another structure of this formula, a measured one (COD 9008860) in space group P6_3mc."]}, "run_times": {"this_property": ["Our DFT code, r²SCAN single point (2 atoms, 8×8×8 k-mesh): 4 s on 4 vCPUs (Intel Xeon).", "Our DFT code, HSE06 single point with band energies (2 atoms, 7×7×7 k-mesh, bands at 1 k-point): 4 s on 16 vCPUs (AMD EPYC).", "Our DFT code, r²SCAN single point with band energies (2 atoms, 10×10×10 k-mesh, bands at 4 k-points): 2 s on 4 vCPUs (AMD EPYC).", "Our DFT code, r²SCAN DFPT Γ-point phonons, permittivity and Born charges with their ground state (2 atoms, 8×8×8 k-mesh, further k-points of its own for the field's response): 5 s on 4 vCPUs (AMD EPYC).", "pydefect, finite-size charge corrections, 13 runs: 2 to 3 s each on 4 vCPUs, summing to 30 s.", "Its runs, timed or not, include those on the perfect crystal, and any on an element, but not those behind its hull of competing phases."]}}